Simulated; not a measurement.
{"formula": "RbLiHgF6", "space_group": "P312", "property": "orbital make-up of the electronic states", "method": {"name": "r²SCAN, with Löwdin's projections of the states", "program": "our DFT code", "known_error": "In our tests on 61 crystals, our DFT code and VASP agreed within 0.05 eV on a centre and 1 point on a share nine times in ten, but another choice of orbitals often changes a share by 10 to 60% of itself, and typically moves a centre by 0.1 eV, or by 0.3 for an early metal's d and 0.7 for a metal's p."}, "notes": ["Our DFT code projects the states on free atoms' orbitals, made orthogonal by Löwdin's method, and our own script averages over energy, so counts and shares are approximate.", "A shell's centre is the mean energy of the middle 80% of its filled states, over all its element's atoms, and its marks are the means around their 10% and 90% points. Its count includes its share of the bonds, so a formally empty shell has one too.", "What a shell has below the lowest energy that is counted, as in the 2s bands of N, O and F, is left out, so its count can be short.", "Energies are from the valence-band top, and states are counted down to −12 eV, or −17 for Rb 4p and Hg 5d. A shell may have gaps between its marks, so its centre is a mean and needn't be a level. Weight in a distant band can pull a mark far out, and the centre too.", "The shares of the highest filled and the lowest empty state are means over any states that are degenerate with them. Those within 0.3 eV can differ, since a flatter band nearby can outweigh that state.", "The rest of the states lies in shells that aren't named, such as most elements' outer s, or in no orbital, as between the atoms. Most metals' empty p shells aren't projected on, so their neighbours' counts and shares take in part of that weight.", "These states are calculated without spin–orbit coupling, which would split Hg 5d and Rb 4p.", "The remaining notes are on the crystal's structure and ground state.", "The gap of a halide in r²SCAN is typically 25 to 35% too narrow, by our tests.", "r²SCAN can choose the wrong magnetic order, or give one to a crystal that really has none."], "caution": "The crystal's structure or ground state is in some doubt; see the notes after the results.", "values": {"filled_shells": {"Rb 4p": {"electrons_per_atom": 6.0, "centre_eV": -6.85, "lower_mark_eV": -7.0, "upper_mark_eV": -6.3}, "Hg 5d": {"electrons_per_atom": 9.3, "centre_eV": -5.43, "lower_mark_eV": -6.6, "upper_mark_eV": -1.6}, "F 2p": {"electrons_per_atom": 5.6, "centre_eV": -1.76, "lower_mark_eV": -4.2, "upper_mark_eV": -0.8}}, "shares_within_0.3_eV_of_the_valence_band_top_percent": {"F 2p": 71, "Hg 5d": 28, "the rest": 1}, "shares_within_0.3_eV_of_the_conduction_band_bottom_percent": {"F 2p": 70, "Hg 5d": 28, "the rest": 2}, "shares_of_the_highest_filled_state_percent": {"F 2p": 72, "Hg 5d": 27, "the rest": 1}, "shares_of_the_lowest_empty_state_percent": {"F 2p": 69, "Hg 5d": 29, "the rest": 2}, "other_spins_edge_below_the_valence_band_top_eV": 0.69, "other_spins_edge_above_the_conduction_band_bottom_eV": 4.42, "top_and_bottom_have_opposite_spins": true}, "structure": {"cell": {"a": 5.401, "c": 6.19}, "sites": [["Rb", "1a", 0, 0, 0], ["Li", "1d", "1/3", "2/3", 0.5], ["Hg", "1f", "2/3", "1/3", 0.5], ["F", "6l", 0.0065, 0.3735, 0.6847]], "relaxed_in": "r²SCAN", "starting_structure": "a calculated one from the Alexandria database"}, "ground_state": {"method": "r²SCAN", "program": "our DFT code", "energy_above_hull_meV_per_atom": 35, "magnetic_order": "ferromagnetic", "kind_of_order_is_decided_in_this_method": false}, "notes_on_the_results": {"notes": ["The highest energy at which Rb 4p holds most of the states is −6.76 eV, with no empty range between that and the next filled states.", "The remaining notes are on the crystal's structure and ground state.", "The magnetic order is undecided, since the lowest states are too close to rank with confidence."]}, "run_times": {"this_property": ["Our DFT code, r²SCAN single point with density of states (9 atoms, 144 k-points, 1,296-point k-mesh for the density of states, spin-polarised): 34 s on 16 vCPUs (Intel Xeon)."]}}